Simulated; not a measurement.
{"formula": "ZnMn(SeO4)2", "space_group": "I-4m2", "property": "dielectric response", "method": {"name": "r²SCAN+U (U = 1.7 eV on Mn) finite displacements for the vibrations and the Born charges, by forces and Berry phases, and HSE06 perturbation theory for the electronic permittivity, at 0 K, in its magnetic order and averaged over that order's domains", "program": "dft", "known_error": "In our tests of this method on magnetic insulators in which HSE06 gave a value, most of them with a U, the electronic permittivity was typically 5% from the measured one (12 crystals, whose mean errors reached 10%), and the static one typically 7% (15, many measured at room temperature, whose mean errors reached 21%)."}, "notes": ["Perturbation theory here doesn't take r²SCAN with spin, so the electronic permittivity is HSE06's, on the same structure.", "The indices and the reflectance, at normal incidence, hold well below the gap and above the vibrations, and the polarisability is by Clausius and Mossotti's relation. A single permittivity is a mean over directions, and the single index and the reflectance follow from the mean electronic permittivity. The principal indices are listed lowest first, and the birefringence is their spread.", "Tensors have x along a and y in the plane of a and b, and a Born tensor is that of the atom at its site's listed position, with a row for each direction of the field. An element's sites are numbered in the structure's order.", "The listed frequencies are harmonic, at Γ and transverse, with each degenerate set given once. Stability away from Γ wasn't calculated.", "The remaining notes are on the crystal's structure and ground state.", "In our tests on oxides of divalent Mn or Ni, the gap in r²SCAN with a U was mostly too narrow, by up to 1.8 eV.", "r²SCAN+U can choose the wrong magnetic order, or give one to a crystal that really has none."], "caution": "Some of these results are doubtful; see the notes after them.", "structure": {"cell": {"a": 6.844, "c": 6.066}, "sites": [["Zn", "2a", 0, 0, 0], ["Mn", "2c", 0, 0.5, 0.25], ["Se", "2b", 0, 0, 0.5], ["Se", "2d", 0, 0.5, 0.75], ["O", "8i", 0.1837, 0, 0.6757], ["O", "8i", 0.314, 0, 0.077]], "relaxed_in": "r²SCAN+U (U = 1.7 eV on Mn)", "starting_structure": "a calculated one from the Alexandria database"}, "values": {"static_permittivity": null, "electronic_permittivity": 3.34, "ionic_permittivity": null, "refractive_index": 1.83, "principal_refractive_indices": [1.788, 1.788, 1.902], "birefringence": 0.114, "reflectance_below_the_gap": 0.086, "electronic_polarisability_Å3_per_formula_unit": 14.9, "static_permittivity_tensor": null, "electronic_permittivity_tensor": [[3.2, 0, 0], [0, 3.2, 0], [0, 0, 3.62]], "born_charges_e": [{"site": "Zn", "mean": 2.87, "tensor": [[2.7, 0, 0], [0, 2.7, 0], [0, 0, 3.22]]}, {"site": "Mn", "mean": 2.74, "tensor": [[2.56, 0, 0], [0, 2.56, 0], [0, 0, 3.08]]}, {"site": "Se1", "mean": 3.48, "tensor": [[3.28, 0, 0], [0, 3.28, 0], [0, 0, 3.9]]}, {"site": "Se2", "mean": 3.46, "tensor": [[3.29, 0, 0], [0, 3.29, 0], [0, 0, 3.8]]}, {"site": "O1", "mean": -1.56, "tensor": [[-1.98, 0, -0.56], [0, -0.96, 0], [-0.4, 0, -1.75]]}, {"site": "O2", "mean": -1.58, "tensor": [[-2.07, 0, -0.62], [0, -0.92, 0], [-0.39, 0, -1.75]]}], "infrared_active_frequencies_cm-1": [26, 99, 116, 131, 170, 200, 228, 254, 322, 412, 440, 491, 816, 859, 863, 882], "permittivity_that_each_adds": null, "other_optical_frequencies_cm-1": [55, 193, 228, 330, 371, 435, 840, 855], "highest_polar_longitudinal_frequency_cm-1": 942}, "ground_state": {"method": "r²SCAN+U", "program": "dft", "energy_above_hull_meV_per_atom": 118, "magnetic_order": "antiferromagnetic"}, "notes_on_the_results": {"notes": ["The static permittivity is too unsure to count as a result. A polar vibration, at 26 cm⁻¹, is too near zero to tell whether the crystal would distort, since for such a vibration a real frequency under 27 cm⁻¹ can't be told from an imaginary one. As calculated, the static permittivity would be 24.1 in the plane of a and b and 19.4 along c, with a mean of 22.6. The polar vibrations' mean frequency, weighted by what each adds and taken over inverse squares, is only roughly 37 cm⁻¹.", "The lowest optical vibration's kinetic energy is 63% O and 29% Zn, and the highest one's 80% O and 20% Se.", "In this method a strain lowers the structure's energy, so it is mechanically unstable, and these values are for it undistorted.", "For comparison, the crystal was relaxed again and calculated wholly in PBEsol, with a U of 3.9 eV on Mn. Its volume there is 0.8% larger. Its gap on the k-mesh is then 2.10 eV. That gives a mean electronic permittivity of 3.89 and no firm static one, with the lowest vibration at 31 cm⁻¹. That relaxation, and any run in PBEsol with phonons or Berry phases, count in this record's times, but not in its values."]}, "run_times": {"this_property": ["r²SCAN+U finite-difference Γ-point phonons with their ground state (24 atoms, 48 k-points, spin-polarised): 7.5 min on 16 vCPUs (Intel Xeon).", "r²SCAN+U single point with Berry-phase polarisation, 21 runs (24 atoms, 75 k-points, spin-polarised): 15 to 98 s each on 16 vCPUs (Intel Xeon), summing to 16 min.", "HSE06 single point (24 atoms, 18 k-points, spin-polarised): 64 s on 16 vCPUs (Intel Xeon).", "HSE06 DFPT permittivity and Born charges with their ground state (24 atoms, 18 k-points, further k-points of its own for the field's response, spin-polarised): 6.6 min on 32 vCPUs (Intel Xeon).", "PBEsol+U single point (24 atoms, 32 k-points, spin-polarised): 26 s on 4 vCPUs (Intel Xeon).", "PBEsol+U single point (24 atoms, 144 k-points, spin-polarised): 20 s on 16 vCPUs (Intel Xeon).", "PBEsol+U relaxation (24 atoms, 32 k-points, spin-polarised, 7 steps): 25 s on 16 vCPUs (Intel Xeon).", "PBEsol+U single point with band energies, 2 runs (24 atoms, 144 k-points, spin-polarised): 17 s (bands at 15 k-points) and 33 s (bands at 57 k-points) on 16 vCPUs (Intel Xeon).", "PBEsol+U DFPT Γ-point phonons, permittivity and Born charges with their ground state (24 atoms, 48 k-points, further k-points of its own for the field's response, spin-polarised): 3.0 min on 16 vCPUs (Intel Xeon).", "Together these used 11 vCPU-hours."]}}